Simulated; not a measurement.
{"formula": "SrPbS2", "space_group": "P4/mmm", "property": "spin–orbit splittings at the band edges", "method": {"name": "r²SCAN with spin–orbit coupling", "program": "dft", "known_error": "In our tests on 11 semiconductors with no atom heavier than tellurium, r²SCAN's split-off energies were typically 5% under the measured ones (in Carrier and Wei, arXiv:cond-mat/0403409), while its gaps are usually too narrow, and its spin splittings have had only one test against measurement (Sakano et al., arXiv:1205.3005)."}, "notes": ["The bands, and so the gap, were made self-consistent with spin–orbit coupling, with no atom moved.", "The crystal has an inversion, which with time reversal keeps every level twofold, so no band's spins are split.", "The remaining notes are on the crystal's structure and ground state.", "Without spin–orbit coupling, the gap in r²SCAN+rVV10 of a compound of Pb, Bi or Po can be far wider than the real one, as it is in PbTe and Bi₂Te₃.", "With spin–orbit coupling a gap in r²SCAN+rVV10 is usually too narrow, so it needn't be nearer the real one than the gap without."], "caution": "The crystal's structure or ground state is in some doubt; see the notes after the results.", "values": {"r²SCAN_gap_without_the_coupling_eV": 1.16, "r²SCAN_gap_with_the_coupling_eV": 0.43, "valence_top_at": "R", "conduction_bottom_at": "R", "valence_spin_splitting_meV": 0, "valence_spin_splitting_coefficient_α_eV_Å": 0, "conduction_spin_splitting_meV": 0, "conduction_spin_splitting_coefficient_α_eV_Å": 0}, "structure": {"cell": {"a": 4.228, "c": 5.974}, "sites": [["Sr", "1a", 0, 0, 0], ["Pb", "1d", 0.5, 0.5, 0.5], ["S", "1b", 0, 0, 0.5], ["S", "1c", 0.5, 0.5, 0]], "relaxed_in": "r²SCAN+rVV10", "starting_structure": "a calculated one from the Open Quantum Materials Database"}, "ground_state": {"method": "r²SCAN+rVV10", "program": "dft", "energy_above_hull_meV_per_atom": 0, "magnetic_order": "none"}, "notes_on_the_results": {"notes": ["Without the coupling, the conduction edge at R has three levels within 1.22 eV. With it, the second pair of levels there lies 1.33 eV higher than the first, and the third 2.17 eV higher. The closest fit to one threefold level has a split-off energy of 1.53 eV. That doesn't count as a value, since levels so far apart may be unrelated, and fit by chance.", "Without the coupling, the valence edge isn't a threefold level that lies clear of the other bands, so it gets no split-off energy.", "The remaining notes are on the crystal's structure and ground state.", "Learned potentials relaxed some other structures of this formula and put them higher, and DFT didn't calculate them, so one may still be lower."]}, "run_times": {"this_property": ["r²SCAN single point, 2 runs (4 atoms): 5 s (96 k-points) and 10 s (392 k-points) on 4 vCPUs (AMD EPYC).", "r²SCAN single point with band energies, 2 runs (4 atoms, 96 k-points): 4 s (bands at 20 k-points) and 10 s (bands at 79 k-points) on 4 vCPUs (AMD EPYC).", "r²SCAN+SOC single point with band energies (4 atoms, 96 k-points, with a search for the band edges over many further k-points): 3 s on 16 vCPUs (AMD EPYC).", "Together these used 2.7 vCPU-minutes."]}}